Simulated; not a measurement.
{"formula": "TaCo2", "space_group": "P6_3/mmc", "property": "lattice thermal conductivity", "of": {"temperature_K": 300}, "method": {"name": "the phonons' Boltzmann equation with three-phonon, four-phonon and isotope scattering but none by electrons or spins, and wave-like tunnelling between branches, on forces from r²SCAN", "program": "The DFT code, phono3py 4.13 and FourPhonon 1.3, with our own scripts for the force constants", "known_error": "In our test on six metals, against the lattice's part in published calculations that have the electrons' scattering, three came within 15% and three were about 2 to 4 times too high, and four carbides and nitrides that we checked for their high values were 4 to 9 times too high."}, "notes": ["Its metals are perfectly ordered here, and a real alloy of them may not be. The conductivity is the ordered model's. Scattering by disorder is left out, so the disordered alloy's may be several times lower, above all where it mixes unlike masses.", "The conductivity is a mean over directions, for the perfect lattice as it is at 0 K, whether or not that survives to this temperature.", "The force constants were fitted to the forces in 60 randomly displaced supercells, without the long-range forces of Born charges, which need a gap.", "The forces are those of the ferromagnetic state that was calculated, at 0 K. Heat that the spins carry is left out, and so is their scattering of phonons. That scattering would lower the lattice's part, above all where the spins are disordered.", "In r²SCAN the crystal has no gap, or one of under 0.1 eV. Heat that electrons carry, which is most of a good metal's, is left out, and so is their scattering of phonons. In our test, InAs, InSb and black phosphorus, whose calculated gaps are under 0.1 eV, came within 13% of their measured conductivities. Cu, TiC and θ-TaN came within 15% of the lattice's part in published calculations that have that scattering, but W was 4 times as high. Al was about 2 to 3.5 times as high as published even without it. TiN, HfN, TaC and NbC, which were checked for their high values, were 4 to 9 times as high as published lattice parts.", "The strongest bonds set the cubic forces' share, which says little of a loosely held atom.", "The carriers' medians are weighted by the heat that each mode carries, and that of the free path needn't be the product of the other two. These medians follow whichever modes still carry the heat, so more scattering can raise them.", "Branches are counted from the lowest at each wavevector.", "The phonons' mesh has 847 wavevectors, and a listed mode's share of the heat is that of all its equivalent wavevectors together. The modes nearest Γ also stand for the longer waves that the mesh misses, so their shares, and those of the lowest frequencies, depend on the mesh.", "Tunnelling between branches is in the conductivity, and is left out of the shares of the heat and of the medians.", "The grains' walls are taken to scatter every phonon. The values by axis within one grain have the bulk crystal's tunnelling.", "An element's sites are numbered in the order in which the structure lists them.", "The heat capacity and the diffusivity too are the vibrations' alone.", "The supercells' electrons are smeared by 0.2 eV, which weakens any anomaly that comes from the Fermi surface.", "Wavevectors q are in the reciprocal axes of the conventional cell.", "The values leave out spin–orbit coupling.", "The remaining notes are on the crystal's structure and ground state.", "r²SCAN puts the magnetic metals Cr, Fe and Co too low in energy beside many of their compounds, so one that has been made can seem unstable, most of all where that element is among its competing phases.", "r²SCAN can give a metal moments that are too large, or that the real one lacks, and can choose the wrong order."], "caution": "Some of these results are doubtful; see the notes after them.", "values": {"conductivity_W_per_m_K": 8.1, "conductivity_by_axis_W_per_m_K": {"a": 8.0, "b": 8.0, "c": 8.3}, "isotopically_pure_conductivity_W_per_m_K": 8.1, "conductivity_in_100_nm_grains_W_per_m_K": 5.6, "conductivity_by_axis_within_one_100_nm_grain_W_per_m_K": {"a": 5.4, "b": 5.4, "c": 5.9}, "frequency_below_which_heat_is_carried_in_100_nm_grains_cm-1": {"50%": 144, "90%": 230}, "percent_of_heat_by_the_lowest_three_branches_in_100_nm_grains": 27, "lattice_thermal_diffusivity_mm2_per_s": 2.7, "isochoric_heat_capacity_MJ_per_m3_K": 3.03, "heat_carriers": {"median_free_path_nm": 18, "median_speed_km_per_s": 2.0, "median_lifetime_ps": 11, "percent_of_heat_capacity_that_carries_half_the_heat": 2.2}, "frequency_below_which_heat_is_carried_cm-1": {"50%": 65, "90%": 218}, "percent_of_heat_by_frequency_cm-1": {"0 to 25": 16, "25 to 50": 24, "50 to 75": 12, "75 to 100": 4, "100 to 125": 3, "125 to 150": 7, "150 to 175": 9, "175 to 200": 8, "200 to 225": 8, "225 to 250": 5, "over 250": 4}, "percent_of_heat_by_branch": {"1": 13, "2": 18, "3": 12, "4": 4, "5": 8, "6": 1, "7 to 36": 44}, "modes_that_carry_the_most_heat": [{"branch": 2, "at": "q = (1/11, 0, 0)", "equivalent_wavevectors": 6, "frequency_cm-1": 17, "speed_km_per_s": 2.2, "lifetime_ps": 250, "percent_of_heat": 5.8}, {"branch": 3, "at": "q = (1/11, 0, 1/7)", "equivalent_wavevectors": 12, "frequency_cm-1": 42, "speed_km_per_s": 4.0, "lifetime_ps": 38, "percent_of_heat": 4.6}, {"branch": 3, "at": "q = (1/11, 0, 0)", "equivalent_wavevectors": 6, "frequency_cm-1": 34, "speed_km_per_s": 4.4, "lifetime_ps": 53, "percent_of_heat": 4.6}, {"branch": 1, "at": "q = (1/11, 0, 1/7)", "equivalent_wavevectors": 12, "frequency_cm-1": 21, "speed_km_per_s": 2.1, "lifetime_ps": 84, "percent_of_heat": 2.8}, {"branch": 1, "at": "q = (1/11, 0, 0)", "equivalent_wavevectors": 6, "frequency_cm-1": 17, "speed_km_per_s": 2.2, "lifetime_ps": 97, "percent_of_heat": 2.2}, {"branch": 2, "at": "q = (1/11, 0, 1/7)", "equivalent_wavevectors": 12, "frequency_cm-1": 24, "speed_km_per_s": 2.5, "lifetime_ps": 42, "percent_of_heat": 2.0}, {"branch": 1, "at": "q = (0, 0, 1/7)", "equivalent_wavevectors": 2, "frequency_cm-1": 13, "speed_km_per_s": 2.1, "lifetime_ps": 280, "percent_of_heat": 1.7}, {"branch": 2, "at": "q = (0, 0, 1/7)", "equivalent_wavevectors": 2, "frequency_cm-1": 13, "speed_km_per_s": 2.1, "lifetime_ps": 280, "percent_of_heat": 1.7}], "heat_capacity_weighted_anharmonic_linewidth_percent_of_frequency": 0.87, "cubic_forces_at_classical_thermal_displacements_percent_of_harmonic": 12, "four_phonon_percent_of_heat_carrying_phonons_scattering": 8, "tunnelling_percent_of_conductivity": 3}, "structure": {"cell": {"a": 4.784, "c": 7.766}, "sites": [["Ta", "4f", "1/3", "2/3", 0.0584], ["Co", "2a", 0, 0, 0], ["Co", "6h", 0.8297, 0.6594, 0.25]], "relaxed_in": "r²SCAN", "starting_structure": "a calculated one from the Materials Project"}, "ground_state": {"method": "r²SCAN", "program": "dft", "energy_above_hull_meV_per_atom": 38, "magnetic_order": "ferromagnetic", "kind_of_order_is_decided_in_this_method": false}, "notes_on_the_results": {"notes": ["The conductivity would be 10% higher without four-phonon scattering, and 2% lower in the relaxation-time approximation.", "Our own correction for the longest sound waves, which phono3py's mesh samples poorly, gives 11% of the conductivity.", "Tunnelling isn't calculated again for the mean values without four-phonon scattering, with one isotope of each element and in grains, but is held at 0.22 W/(m K).", "By the fitted force constants, the lowest optical mode at Γ is 54 cm⁻¹, moving the atoms mostly perpendicular to c, with 96% of its kinetic energy on Ta; and the lowest mode of the waves that double the cell, at A, is 40 cm⁻¹, moving the atoms mostly perpendicular to c, with 76% of its kinetic energy on Ta and 24% on Co (16% on Co2). But a separate calculation by frozen waves gave 230i cm⁻¹ for the lowest optical mode at Γ. So at least one of the two calculations is off there, and the conductivity may be too.", "The fitted force constants give no imaginary phonon.", "Its harmonic spectrum, by frozen waves, has a mode of 230i cm⁻¹ at Γ, so the crystal may distort at 0 K, and all of this is for the undistorted structure. r²SCAN can invent an imaginary mode in a magnetic metal: in our test it gave a stable ferromagnet (hcp Co) a large one, in two programs. In those waves only one wavevector has an imaginary mode, as in that test, so it may well be invented, and the same error may be in the other modes.", "The remaining notes are on the crystal's structure and ground state.", "Another structure of this formula, one built by analogy in space group I4/mmm, lies 16 meV per atom below the crystal.", "The magnetic order is undecided, since the lowest states are too close to rank with confidence."]}, "run_times": {"this_property": ["Drawing of randomly displaced supercells: 1 s on 4 vCPUs (AMD EPYC).", "r²SCAN single point, 66 runs (spin-polarised): from 56 s (36 atoms, 3×3×3 k-mesh) to 7.5 min (60 atoms, 60 k-points) on 16 vCPUs (AMD EPYC), summing to 2.7 h.", "phono3py and FourPhonon, phonon Boltzmann transport with three-phonon scattering and randomly sampled four-phonon processes, after a fit of force constants to given forces (12 atoms, 847 three-phonon q-points): 2.5 min on 16 vCPUs (Intel Xeon).", "Together these used 43 vCPU-hours."]}}